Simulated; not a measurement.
{"material": "amorphous SiO₂/largely crystalline HfO₂ with an oxide layer of 75% Ca and 25% Sn", "family": "dipole layers between amorphous silica and largely crystalline hafnia", "design": {"dopant": "Sn", "codopant": "Ca", "share": 75}, "added_cations_1e14_per_cm2": {"Ca": 5.44, "Sn": 1.81}, "method": "Learned potentials made this structure. NEP89 quenched the two films, and PET-MAD relaxed them, and then, with every mass set to 25 u, melted the middle of the stack at 5000 K, held it at 3200 K for 4.5 ps, cooled it to 1400 K in 9 ps and then to 100 K, and relaxed it. r²SCAN at 500 eV (PAW, Γ point, dipole correction) then relaxed it for up to 12 steps, towards 0.12 eV/Å. Atoms tagged 0 stayed where the potentials put them, and those tagged 2 moved as one body. The undoped stacks' and crystalline oxides' values were calculated beforehand in the DFT code, with the same PAW files. A threshold shift is the vacuum step of a blank, which is the same stack with a layer of HfO₂, less this stack's.", "check_against_measurements": "This method missed its check: for six elements, differences between mean shifts were 0.32 V off, where 0.25 was allowed and predicting no change gives 0.44. That supports a large change's direction, and not its size. The other quantities are unchecked. No measured shift was compared for Ca. No measured shift was compared for Sn.", "limits": "There is no silicon channel, gate metal or fixed charge, and the layer was put at the interface by hand. The potentials have no explicit long-range electrostatics. PET-MAD's energies favour large dipoles more than r²SCAN's do, so it probably exaggerates differences between layers. The slab's free faces can set its gap. The melt's height is fixed by an assumed volume for each oxide, which the added thickness mostly repeats.", "note": "This is one small glass. Its step scatters from glass to glass by 0.6 to 1.2 V, depending on the layer, so only the mean of many is a prediction. A state's shares are as the DFT code divides it among the atoms, and another division would give other shares.", "zero_of_the_shifts": "The blank only adds HfO₂ to HfO₂, which should shift nothing, yet its vacuum step lies 0.26 ± 0.05 V from that of the stack with no layer, for an unknown cause. So the zero of these shifts is unsure by about that much, and those from the blank were mostly more negative than the measured ones.", "threshold_shift_of_all_cells_V": {"mean": -0.666, "standard_error": 0.08, "cells": 123, "mean_from_the_stack_with_no_layer": -0.394}, "r2SCAN": {"vacuum_step_hafnia_less_silica_eV": -1.243, "slab_gap_eV": 2.783, "highest_filled_state_shares": {"O": 0.94, "Si": 0.0, "Hf": 0.04, "Ca": 0.02, "Sn": 0.0}, "lowest_empty_state_shares": {"O": 0.58, "Si": 0.04, "Hf": 0.02, "Ca": 0.02, "Sn": 0.33}, "threshold_shift_V": 0.277, "largest_force_left_eV_per_angstrom": 0.104, "dopants": {"Ca": {"effective_coordination_number": 4.76, "oxygen_bond_angstrom": 2.341, "share_of_its_oxygens_on_Si": 0.41, "share_of_its_oxygens_on_Hf": 0.59}, "Sn": {"effective_coordination_number": 4.47, "oxygen_bond_angstrom": 1.983, "share_of_its_oxygens_on_Si": 0.62, "share_of_its_oxygens_on_Hf": 0.25}}, "Si_O_Si_bridges": 44, "oxygens_on_one_Si": 9, "O_O_bonds": 0}, "HSE06_on_that_structure": {"vacuum_step_hafnia_less_silica_eV": -1.361, "slab_gap_eV": 3.857}, "structure_from_the_learned_potentials": {"cell_angstrom": [10.5, 10.5, 29.0], "elements": "O Si Si Si O O O Si O O O O O O O Si O O Si Si O O Si O O Si O O Si O Si O Si O Si O O O Si O O O O O Si Si O O O Si O O O O Si O O Si O O O O O Si O Si O Si Si Si O O O O Hf O O O Hf Hf O Hf O Hf Hf O O Hf O O O O Hf O O O O Hf Hf O O O Hf O O Hf O O O O Hf O Hf Hf O O Hf Hf Hf O O O O O O O O O Hf O O Hf Hf Hf Hf O O O O Hf O O O O O O O Ca Sn O Ca O Ca Ca Sn O Ca O O O O Ca", "tags": "000101011001010100111011011100010111100000010000100101010111101011000101121212111112222212121112122222221121222112121211212212111121221211222111111111111111111111", "positions_angstrom": [[7.743, 0.365, 5.728], [9.655, 6.299, 8.347], [7.18, 1.645, 6.604], [8.405, 6.679, 11.192], [1.966, 5.513, 5.931], [2.598, 4.055, 9.769], [10.245, 7.582, 7.562], [2.153, 9.16, 10.462], [1.867, 0.2, 11.068], [6.762, 8.245, 5.534], [7.498, 1.3, 8.182], [8.688, 8.265, 11.384], [8.402, 5.485, 7.697], [3.622, 9.149, 13.803], [0.429, 5.288, 8.269], [8.893, 9.916, 13.81], [3.124, 0.401, 6.955], [3.268, 7.054, 7.693], [10.014, 9.152, 11.332], [2.978, 4.232, 11.31], [6.904, 6.341, 10.892], [9.973, 4.476, 5.977], [5.32, 6.088, 11.482], [5.346, 7.486, 12.514], [5.882, 6.712, 7.522], [9.458, 4.973, 13.718], [5.125, 10.192, 12.023], [7.12, 10.305, 10.328], [1.796, 0.036, 7.825], [5.55, 1.588, 6.404], [4.544, 6.226, 8.28], [0.246, 5.542, 14.454], [3.195, 3.532, 8.371], [9.354, 6.352, 9.937], [0.479, 3.058, 12.354], [3.841, 2.471, 14.283], [9.538, 3.696, 12.714], [1.057, 1.199, 8.719], [6.973, 10.341, 8.73], [4.412, 6.795, 5.395], [4.245, 4.676, 7.897], [9.366, 8.758, 5.543], [4.045, 2.17, 8.48], [1.542, 4.284, 12.112], [7.913, 9.271, 6.123], [8.308, 4.665, 6.3], [7.144, 5.593, 5.496], [2.264, 9.379, 8.87], [3.843, 2.915, 11.694], [2.872, 6.86, 6.115], [5.365, 10.351, 8.372], [4.749, 6.322, 9.881], [7.734, 9.245, 7.772], [3.41, 8.515, 11.162], [6.051, 6.814, 5.91], [0.254, 2.301, 10.963], [7.751, 3.126, 6.274], [6.609, 0.285, 11.802], [9.895, 10.388, 10.275], [10.21, 9.805, 12.815], [8.437, 4.381, 14.883], [1.903, 3.441, 7.359], [8.755, 6.118, 12.745], [0.908, 4.65, 6.836], [1.03, 2.315, 13.636], [4.371, 8.801, 12.443], [0.64, 10.018, 6.854], [0.274, 8.526, 6.363], [4.538, 0.976, 7.522], [0.626, 0.949, 10.239], [1.712, 7.989, 5.725], [6.621, 1.874, 12.085], [5.895, 5.934, 17.976], [2.097, 5.906, 21.784], [9.863, 2.506, 19.438], [10.07, 2.411, 21.577], [3.418, 4.127, 19.636], [2.098, 9.407, 21.787], [4.748, 2.605, 19.527], [4.619, 5.87, 19.477], [8.794, 4.227, 19.047], [9.882, 5.881, 19.508], [0.29, 9.514, 17.845], [3.564, 9.406, 23.184], [6.228, 0.663, 22.082], [7.344, 2.414, 21.785], [4.816, 5.912, 21.6], [6.228, 7.661, 22.083], [2.92, 9.608, 18.442], [4.859, 0.66, 23.557], [0.561, 5.886, 17.883], [7.674, 4.163, 23.601], [9.561, 9.533, 19.366], [5.943, 4.185, 20.026], [8.776, 8.583, 14.661], [7.341, 9.412, 21.788], [3.098, 5.98, 18.048], [3.564, 2.405, 23.184], [8.821, 2.411, 23.165], [10.113, 7.661, 23.532], [7.672, 0.664, 23.6], [10.069, 5.91, 21.577], [3.563, 5.906, 23.182], [4.816, 9.411, 21.601], [8.704, 7.506, 19.258], [1.649, 0.636, 17.901], [2.416, 7.655, 23.601], [8.59, 0.937, 19.402], [2.416, 4.156, 23.6], [4.859, 7.657, 23.558], [0.984, 0.656, 22.065], [2.64, 0.702, 16.058], [1.977, 7.657, 18.328], [0.984, 4.156, 22.062], [3.473, 7.594, 19.848], [2.415, 0.656, 23.605], [4.224, 2.072, 16.28], [8.821, 5.91, 23.165], [2.014, 4.254, 18.176], [3.271, 1.828, 18.351], [10.114, 4.158, 23.533], [7.941, 9.536, 17.937], [10.111, 0.661, 23.533], [4.859, 4.16, 23.559], [6.037, 7.676, 19.975], [4.817, 2.413, 21.602], [5.712, 0.63, 19.662], [5.373, 8.705, 17.694], [4.628, 9.184, 19.485], [0.65, 7.668, 19.932], [2.098, 2.405, 21.787], [7.061, 7.609, 17.992], [0.983, 7.657, 22.063], [8.82, 9.41, 23.165], [6.939, 0.785, 17.847], [7.343, 5.911, 21.786], [7.916, 6.706, 16.442], [8.172, 2.142, 16.949], [7.674, 7.66, 23.599], [6.228, 4.162, 22.083], [10.069, 9.411, 21.577], [0.64, 2.497, 17.873], [0.678, 0.682, 19.866], [5.686, 2.705, 17.752], [9.14, 0.802, 14.626], [5.962, 4.938, 12.642], [1.949, 7.931, 16.389], [7.183, 6.984, 14.288], [5.336, 3.086, 13.02], [0.831, 8.311, 10.893], [7.291, 4.369, 17.326], [3.713, 5.54, 11.894], [2.492, 0.697, 13.591], [10.297, 7.354, 15.918], [8.111, 2.386, 14.99], [7.528, 10.097, 12.945], [3.794, 9.186, 16.065], [0.728, 4.17, 19.962], [5.557, 0.506, 16.41], [2.934, 3.723, 16.489], [6.211, 2.841, 14.869], [2.172, 4.245, 14.479]]}, "structure_after_r2SCAN": {"cell_angstrom": [10.5, 10.5, 29.0], "elements": "O Si Si Si O O O Si O O O O O O O Si O O Si Si O O Si O O Si O O Si O Si O Si O Si O O O Si O O O O O Si Si O O O Si O O O O Si O O Si O O O O O Si O Si O Si Si Si O O O O Hf O O O Hf Hf O Hf O Hf Hf O O Hf O O O O Hf O O O O Hf Hf O O O Hf O O Hf O O O O Hf O Hf Hf O O Hf Hf Hf O O O O O O O O O Hf O O Hf Hf Hf Hf O O O O Hf O O O O O O O Ca Sn O Ca O Ca Ca Sn O Ca O O O O Ca", "tags": "000101011001010100111011011100010111100000010000100101010111101011000101121212111112222212121112122222221121222112121211212212111121221211222111111111111111111111", "positions_angstrom": [[7.743, 0.365, 5.728], [9.655, 6.299, 8.347], [7.18, 1.645, 6.604], [8.32, 6.77, 11.156], [1.966, 5.513, 5.931], [2.56, 4.103, 9.724], [10.245, 7.582, 7.562], [2.095, 9.18, 10.457], [1.803, 0.221, 11.063], [6.762, 8.245, 5.534], [7.498, 1.3, 8.182], [8.642, 8.347, 11.337], [8.402, 5.485, 7.697], [3.465, 9.253, 13.746], [0.429, 5.288, 8.269], [8.852, 10.062, 13.777], [3.124, 0.401, 6.955], [3.268, 7.054, 7.693], [9.96, 9.225, 11.292], [2.906, 4.292, 11.267], [6.798, 6.554, 10.87], [9.973, 4.476, 5.977], [5.248, 6.115, 11.466], [5.208, 7.493, 12.571], [5.882, 6.712, 7.522], [9.315, 5.068, 13.626], [5.065, 10.16, 11.968], [7.099, 10.359, 10.336], [1.796, 0.036, 7.825], [5.55, 1.588, 6.404], [4.544, 6.226, 8.28], [0.12, 5.642, 14.34], [3.195, 3.532, 8.371], [9.293, 6.379, 9.929], [0.346, 3.198, 12.252], [3.662, 2.536, 14.215], [9.421, 3.905, 12.5], [1.057, 1.199, 8.719], [6.973, 10.341, 8.73], [4.412, 6.795, 5.395], [4.245, 4.676, 7.897], [9.366, 8.758, 5.543], [4.045, 2.17, 8.48], [1.447, 4.379, 12.005], [7.913, 9.271, 6.123], [8.308, 4.665, 6.3], [7.144, 5.593, 5.496], [2.264, 9.379, 8.87], [3.735, 2.944, 11.626], [2.872, 6.86, 6.115], [5.365, 10.351, 8.372], [4.673, 6.312, 9.88], [7.734, 9.245, 7.772], [3.333, 8.496, 11.144], [6.051, 6.814, 5.91], [0.176, 2.346, 10.908], [7.751, 3.126, 6.274], [6.54, 0.266, 11.813], [9.849, 10.434, 10.212], [10.141, 9.945, 12.753], [8.391, 4.408, 14.816], [1.903, 3.441, 7.359], [8.588, 6.265, 12.743], [0.908, 4.65, 6.836], [0.85, 2.485, 13.571], [4.255, 8.824, 12.433], [0.64, 10.018, 6.854], [0.274, 8.526, 6.363], [4.538, 0.976, 7.522], [0.582, 0.989, 10.22], [1.712, 7.989, 5.725], [6.543, 1.833, 12.209], [5.605, 6.079, 17.893], [1.756, 6.073, 21.69], [9.557, 2.657, 19.324], [9.73, 2.578, 21.483], [3.104, 4.268, 19.513], [1.757, 9.573, 21.693], [4.449, 2.761, 19.439], [4.308, 6.022, 19.382], [8.492, 4.38, 18.905], [9.574, 6.018, 19.409], [0.033, 9.642, 17.779], [3.223, 9.572, 23.09], [5.887, 0.829, 21.988], [7.002, 2.58, 21.691], [4.475, 6.078, 21.506], [5.887, 7.827, 21.989], [2.648, 9.779, 18.363], [4.518, 0.826, 23.463], [0.26, 6.053, 17.781], [7.333, 4.329, 23.507], [9.272, 9.668, 19.273], [5.616, 4.35, 19.937], [8.819, 8.79, 14.711], [7.0, 9.579, 21.694], [2.792, 6.144, 17.969], [3.223, 2.572, 23.09], [8.48, 2.577, 23.071], [9.772, 7.828, 23.438], [7.332, 0.83, 23.506], [9.728, 6.076, 21.483], [3.222, 6.072, 23.088], [4.474, 9.578, 21.507], [8.392, 7.634, 19.156], [1.362, 0.791, 17.813], [2.075, 7.822, 23.507], [8.294, 1.082, 19.322], [2.075, 4.322, 23.506], [4.518, 7.824, 23.464], [0.643, 0.822, 21.971], [2.362, 0.826, 15.972], [1.69, 7.85, 18.266], [0.643, 4.322, 21.968], [3.169, 7.762, 19.757], [2.074, 0.822, 23.511], [3.952, 2.196, 16.224], [8.48, 6.076, 23.071], [1.71, 4.424, 18.063], [2.995, 1.946, 18.266], [9.773, 4.324, 23.439], [7.666, 9.677, 17.854], [9.77, 0.827, 23.439], [4.518, 4.326, 23.465], [5.727, 7.833, 19.879], [4.476, 2.579, 21.508], [5.418, 0.782, 19.589], [5.112, 8.882, 17.613], [4.344, 9.343, 19.405], [0.326, 7.834, 19.842], [1.758, 2.571, 21.693], [6.774, 7.747, 17.89], [0.642, 7.823, 21.969], [8.479, 9.577, 23.071], [6.651, 0.913, 17.786], [7.002, 6.078, 21.692], [7.592, 6.872, 16.294], [7.923, 2.23, 16.886], [7.333, 7.827, 23.505], [5.887, 4.328, 21.989], [9.728, 9.577, 21.483], [0.359, 2.65, 17.773], [0.375, 0.854, 19.767], [5.414, 2.841, 17.674], [9.02, 1.015, 14.463], [5.924, 4.872, 12.408], [1.73, 8.082, 16.317], [7.099, 7.46, 14.159], [5.193, 3.112, 12.965], [0.762, 8.352, 10.888], [6.983, 4.536, 17.146], [3.629, 5.58, 11.91], [2.213, 0.772, 13.588], [10.166, 7.38, 15.833], [7.897, 2.49, 14.942], [7.426, 10.01, 12.964], [3.568, 9.321, 15.999], [0.411, 4.334, 19.857], [5.306, 0.65, 16.295], [2.683, 3.869, 16.404], [6.031, 3.06, 14.832], [2.041, 4.393, 14.354]]}, "run_times": ["melt and quench of 2 cells with the learned potential PET-MAD, 64 runs (162 atoms): 1,901 to 6,134 s each on 4 vCPUs (AMD EPYC, Intel Xeon).", "r²SCAN relaxation, 128 runs (162 atoms): 123 to 1,045 s each on 16 vCPUs (AMD EPYC, Intel Xeon).", "HSE06 single point, 4 runs (162 atoms): 644 to 1,051 s each on 16 vCPUs (Intel Xeon)."]}